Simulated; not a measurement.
{"formula": "TiCl4", "space_group": "P2_1/c", "property": "relaxed structure and ground state", "method": {"name": "PBE0", "program": "dft", "in_general": "The crystal is relaxed with density functional theory in a plane-wave PAW code, using PBE0, a hybrid functional with a quarter of exact exchange, with spin. DFT starts from a learned potential's guess (PET-MAD or PET-OMat) where that lies near the starting structure, and from the starting structure too where the guess goes far. A few collinear magnetic orders are tried wherever a moment survives, and the relaxation keeps the starting symmetry unless such an order lowers it. All this is at 0 K, for perfectly ordered crystals, without zero-point energy, spin–orbit coupling, a Hubbard U or long-range dispersion forces. Here r²SCAN relaxes each crystal first and searches its magnetic orders. PBE0 then relaxes it again on a coarser k-mesh, and its energy is corrected to the usual mesh by the change that r²SCAN shows between the two. In HSE06, where we tested it, that leaves an error of about 2 meV per atom in an insulator, and up to 20 in a metal. Where both functionals give a crystal no moments and a gap of over 0.15 eV, and r²SCAN shows that the coarser mesh displaces its structure, that is corrected in the same way."}, "caution": "Some of these results are doubtful; see the notes after them.", "structure": {"cell": {"a": 10.923, "b": 7.115, "c": 10.912, "beta": 103.58}, "sites": [["Ti", "4e", 0.2492, 0.0724, 0.3536], ["Cl", "4e", 0.0874, 0.0682, 0.1949], ["Cl", "4e", 0.2023, 0.5677, 0.0126], ["Cl", "4e", 0.3023, 0.1396, 0.9037], ["Cl", "4e", 0.4048, 0.572, 0.803]], "relaxed_in": "PBE0", "starting_structure": "a measured one from the Crystallography Open Database", "before_relaxation": {"space_group": "P2_1/c", "cell": {"a": 9.67, "b": 6.474, "c": 9.682, "beta": 102.17}, "sites": [["Ti", "4e", 0.2491, 0.0767, 0.3667], ["Cl", "4e", 0.0686, 0.0749, 0.1911], ["Cl", "4e", 0.1932, 0.5797, 0.0447], ["Cl", "4e", 0.3102, 0.1077, 0.9235], ["Cl", "4e", 0.4228, 0.5833, 0.8043]]}}, "values": {"volume_Å3_per_atom": 41.22, "density_g_per_cm3": 1.53, "band_gap_eV": 5.76, "least_direct_gap_eV": 5.77, "magnetic_order": "none"}, "measured": ["Measured at 150 K: a = 9.670 Å, b = 6.474 Å, c = 9.682 Å and β = 102.17° (Dawson et al., Acta Crystallographica E, 2002; COD 2201249). The relaxed volume is 39.1% larger. In the measured cell, the relaxed fractional coordinates put the farthest atom 0.35 Å from its measured place."], "notes_on_the_results": {"notes": ["Relaxed TiCl₄: space group P2_1/c, 20 atoms in the primitive cell, 41.22 Å³ per atom, 1.53 g/cm³", "Neighbours: Ti has 4 Cl (2 at 2.16 and 2 at 2.17 Å) [TiCl₄ tetrahedron]. Cl1 has 1 Ti at 2.17 Å. Cl2 has 1 Ti at 2.16 Å. Cl3 has 1 Ti at 2.16 Å. Cl4 has 1 Ti at 2.17 Å.", "The strongest bonds, judged by their lengths, form separate TiCl₄ groups, and the shortest contact between those is Cl–Cl at 4.27 Å.", "Formation energy: −1.749 eV per atom, from ω-Ti (space group P6/mmm; PBE0 puts this form 12 meV per atom lower than hcp Ti) and Cl₂ molecules.", "Magnetism: no moments.", "r²SCAN had relaxed the crystal to 31.97 Å³ per atom.", "Band gap (PBE0): 5.76 eV, indirect, from the zone-boundary point k = (0.5, 0, 0) to the zone-boundary point k = (0, 0.5, 0.5). The least direct gap is 5.77 eV, at the zone-boundary point k = (0, 0.5, 0). On this structure r²SCAN's gap is 3.95 eV, and its least direct gap is 3.97 eV. Here k is in the reciprocal axes of the conventional cell."], "on_the_method": {"caveats": ["Its layers, chains or molecules are all but unbound in this functional, so its volume probably depends on where the relaxation stopped."]}}, "run_times": {"this_calculation": ["r²SCAN single point, 2 runs (20 atoms): 7 s (9 k-points) and 17 s (18 k-points, spin-polarised) on 4 vCPUs (AMD EPYC).", "r²SCAN single point (20 atoms, 54 k-points): 8 s on 16 vCPUs (AMD EPYC).", "r²SCAN relaxation, 2 runs (20 atoms): 9 s (18 k-points, 7 steps) and 9 s (60 k-points, 2 steps) on 16 vCPUs (Intel Xeon).", "PBE0 relaxation, 2 runs (20 atoms, 9 k-points): 33 s (2 steps) and 2.0 min (16 steps) on 16 vCPUs (AMD EPYC).", "r²SCAN single point with band energies, 2 runs (20 atoms, 12 k-points): 9 s (bands at 45 k-points) and 14 s (bands at 51 k-points) on 16 vCPUs (AMD EPYC).", "r²SCAN single point with band energies (20 atoms, 12 k-points, bands at 8 k-points): 10 s on 4 vCPUs (AMD EPYC).", "PBE0 single point with band energies (20 atoms, 12 k-points, bands at 6 k-points): 71 s on 32 vCPUs (AMD EPYC).", "Together these used 94 vCPU-minutes."]}}